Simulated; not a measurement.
{"formula": "CsCeScS5", "space_group": "Cmcm", "property": "band gap", "method": {"name": "HSE06, without phonons or spin–orbit coupling, but for the values that name the coupling", "program": "dft", "known_error": "In our three tests on gaps that end in an empty f level, HSE06 without spin–orbit coupling lay 0 to 1.1 eV above the measured optical gap."}, "notes": ["HSE06's band edges were sought on its k-mesh, at points where the ground state's bands lie at or near their edges, and where its own levels pointed to a narrower gap. So a place that symmetry doesn't fix is usually taken from those bands, and is only rough.", "The change that spin–orbit coupling makes to the gap is from HSE06 made self-consistent with it.", "Coordinates of k are in the reciprocal axes of the conventional cell.", "The remaining notes are on the crystal's structure and ground state.", "r²SCAN leaves the 4f electron of trivalent Ce at the Fermi level, which can make an insulator a metal. A partly filled 4f shell has several states in r²SCAN, and a calculation can end in one that is up to 0.1 eV per atom above the lowest."], "caution": "The crystal's structure or ground state is in some doubt; see the notes after the results.", "structure": {"cell": {"a": 3.915, "b": 20.913, "c": 10.09}, "sites": [["Cs", "4c", 0, 0.1617, 0.25], ["Ce", "4c", 0, 0.3841, 0.25], ["Sc", "4a", 0, 0, 0], ["S", "4c", 0, 0.9789, 0.25], ["S", "8f", 0, 0.2, 0.647], ["S", "8f", 0, 0.4182, 0.5154]], "relaxed_in": "r²SCAN+rVV10", "starting_structure": "a guess, made by putting other elements into another crystal's structure, and relaxing or resizing it with learned potentials"}, "values": {"band_gap_eV": 1.7, "gap_type": "indirect", "valence_top_at": "near k = (0.08, 0, 0)", "conduction_bottom_at": "zone-boundary point k = (0.5, 0.5, 0)", "least_direct_gap_eV": 1.86, "least_direct_gap_at": "near k = (0.11, 0, 0)", "band_gap_with_spin_orbit_eV": 1.57, "least_direct_gap_with_spin_orbit_eV": 1.75}, "ground_state": {"method": "r²SCAN+rVV10", "program": "dft", "energy_above_hull_meV_per_atom": 0, "band_gap_eV": 0.72, "magnetic_order": "none"}, "notes_on_the_results": {"notes": ["The remaining notes are on the crystal's structure and ground state.", "Its Ce comes out tetravalent, with no moment, which is doubtful in a compound without N, O, F or Cl: in our tests Ce was trivalent in all 30 such compounds that had a gap and a measured structure, though most of their formulas ask for that. So the real crystal, if it exists, may have moments on Ce, and then a narrower gap or none, whatever the method's usual error."]}, "run_times": {"this_property": ["HSE06 single point with band energies (16 atoms, 60 k-points, bands at 5 k-points): 2.5 min on 32 vCPUs (Intel Xeon).", "HSE06 single point with band energies (16 atoms, 10 k-points, bands at 6 k-points): 2.6 min on 16 vCPUs (Intel Xeon).", "r²SCAN+SOC single point with band energies (16 atoms, 40 k-points, with a search for the band edges over many further k-points): 54 s on 16 vCPUs (Intel Xeon).", "HSE06+SOC single point with band energies (16 atoms, 10 k-points, bands at 4 k-points): 39 min on 16 vCPUs (Intel Xeon).", "r²SCAN single point, 2 runs (16 atoms): 18 s (24 k-points) and 38 s (120 k-points) on 4 vCPUs (Intel Xeon).", "r²SCAN single point with band energies, 2 runs (16 atoms, 81 k-points): 6 s (bands at 25 k-points) and 8 s (bands at 87 k-points) on 16 vCPUs (AMD EPYC).", "r²SCAN single point with band energies, 2 runs (16 atoms, 81 k-points, bands at 11 k-points): 39 to 50 s each on 4 vCPUs (Intel Xeon).", "Together these used 13 vCPU-hours."]}}